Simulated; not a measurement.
{"material": "Ce(111) on AlN(11−20) (wurtzite structure)", "family": "metal films on ceramics with which they would react", "design": {"metal": "Ce(111)", "substrate": "AlN(11-20)"}, "interface": "Ce(111) on AlN(11−20) (wurtzite structure)", "metal_structure": "fcc", "model": "A clean film on a clean face, at 0 K. It is strained to a common cell with at least six of its atoms to a layer, and never to a smaller one or a multiple of that, even where the two lattices match, so it usually meets the face at many different sites. The work of adhesion is the work to part them, or twice the metal's surface energy if that is less. The contact angle follows from it by the Young–Dupré equation.", "method": "r²SCAN+rVV10 with PAW at 450 eV, in the DFT code. The learned potential PET-MAD searched for the face's reconstruction and the film's placing, and DFT relaxed the lowest that it found, with the ceramic's lower half held and the film's outer layers rigid. There is no dipole correction. Each material's crystal and surface energy, and an insulator's band edges, were calculated once beforehand, and aren't among this design's timed runs.", "check_against_measurements": {"summary": "This method failed its check. On 45 pairs that would react, changes in the work of adhesion were 1.3 J/m² from those of liquid drops, mostly read at second hand, where 0.45 was allowed and predicting none gives 0.94. Under half of the large changes had the right sign. The drops' works were divided by 0.78, for temperature. A real drop lies on the products of its reaction, while this film lies on the unreacted crystal. The angle was not scored, and the height and any barrier are unchecked.", "properties": {}}, "caution": "Some of these results are doubtful; see the notes after them.", "work_of_adhesion_J_per_m2": 2.44, "work_to_part_J_per_m2": 2.44, "work_to_part_before_sides_relax_J_per_m2": 3.48, "work_to_part_by_PET_MAD_J_per_m2": 2.19, "given_back_as_sides_relax_J_per_m2": {"film": 0.52, "ceramic": 0.53}, "contact_angle_degrees": 46, "metal_surface_energy_J_per_m2": 1.44, "ceramic_surface_energy_mean_of_both_faces_J_per_m2": 2.71, "first_layer_above_highest_ceramic_atom_angstrom": 2.53, "first_layer_to_nearest_ceramic_atom": {"Ce–Al": {"least_angstrom": 3.06, "mean_angstrom": 3.23, "film_atoms": 6, "film_atoms_near_the_least": 4, "near_means_within_angstrom": 0.35}, "Ce–N": {"least_angstrom": 2.27, "mean_angstrom": 2.9, "film_atoms": 6, "film_atoms_near_the_least": 4, "near_means_within_angstrom": 0.35}}, "in_the_top_angstrom_of_a_cell_of_the_bare_face": "2 N and 2 Al", "area_angstrom2": 53.5, "film_principal_strains": [0.0146, -0.0503], "angle_as_laid_between_film_shortest_in_plane_bond_and_face_shortest_repeat_degrees": 0.0, "k_mesh": [5, 3, 1], "electron_barrier_with_HSE06_edges_eV": 2.61, "ceramic_HSE06_gap_on_its_mesh_eV": 5.63, "barrier_range_over_the_middle_atoms_eV": 0.13, "barrier_definition": "The bulk's HSE06 conduction edge, lined up on the electrostatic potential at the slab's middle atoms, less the slab's r²SCAN+rVV10 Fermi level. The range is the span of those atoms' line-ups. That span is between single sites of a thin, relaxed slab, and isn't the mean's error. In 173 test designs the innermost atoms alone moved the mean by at most about 0.25 eV.", "bulk_HSE06_and_r2SCAN_edges_seconds_on_16_CPUs": 20, "structure_relaxed_by_PET_MAD": {"cell_angstrom": [[-5.374, 0.0, 0.0], [0.0, -9.945, 0.0], [0.0, 0.0, 29.813]], "elements": ["Al", "Al", "Al", "Al", "N", "N", "N", "N", "Al", "Al", "N", "N", "Al", "Al", "N", "N", "Al", "Al", "N", "N", "Al", "Al", "N", "N", "Al", "Al", "Al", "Al", "N", "N", "N", "N", "Al", "Al", "Al", "Al", "N", "N", "N", "N", "Al", "Al", "N", "N", "Al", "Al", "N", "N", "Ce", "Ce", "Ce", "Ce", "Ce", "Ce", "Ce", "Ce", "Ce", "Ce", "Ce", "Ce", "Ce", "Ce", "Ce", "Ce", "Ce", "Ce", "Ce", "Ce", "Ce", "Ce", "Ce", "Ce"], "positions_angstrom": [[-0.736, -5.057, 5.665], [-0.736, -0.084, 5.665], [-4.64, -2.571, 5.665], [-4.64, -7.544, 5.665], [-0.895, -1.849, 5.5], [-0.895, -6.821, 5.5], [-4.481, -4.335, 5.5], [-4.481, -9.308, 5.5], [-3.575, -4.956, 6.987], [-3.575, -9.928, 6.987], [-3.582, -1.881, 7.018], [-3.582, -6.853, 7.018], [-1.8, -2.469, 6.987], [-1.8, -7.442, 6.987], [-1.794, -4.367, 7.019], [-1.794, -9.339, 7.019], [-0.896, -4.969, 8.59], [-0.896, -9.942, 8.59], [-0.896, -1.894, 8.59], [-0.896, -6.867, 8.59], [-4.479, -2.483, 8.59], [-4.479, -7.456, 8.59], [-4.479, -4.38, 8.59], [-4.479, -9.353, 8.59], [-3.581, -4.968, 10.135], [-3.58, -9.945, 10.125], [-1.791, -2.486, 10.126], [-1.793, -7.454, 10.133], [-3.582, -1.898, 10.147], [-3.584, -6.864, 10.14], [-1.787, -4.384, 10.148], [-1.791, -9.351, 10.144], [-0.898, -4.97, 11.7], [-0.896, -9.934, 11.69], [-4.475, -2.488, 11.698], [-4.472, -7.451, 11.688], [-0.883, -1.883, 11.696], [-0.888, -6.867, 11.72], [-4.482, -4.384, 11.727], [-4.486, -9.347, 11.697], [-3.583, -4.984, 13.254], [-3.592, 0.007, 13.216], [-3.562, -1.871, 13.227], [-3.551, -6.863, 13.209], [-1.783, -2.46, 13.212], [-1.778, -7.46, 13.25], [-1.822, -4.344, 13.216], [-1.807, -9.344, 13.235], [-9.408, -2.146, 15.45], [-6.634, 0.167, 15.423], [-9.54, -4.75, 16.661], [-6.534, -4.539, 15.4], [-9.548, -7.449, 15.363], [-7.127, -7.055, 16.718], [-5.703, -1.57, 18.571], [-8.422, 0.083, 18.592], [-5.667, -4.628, 18.964], [-8.313, -2.817, 18.844], [-5.508, -8.244, 18.781], [-8.297, -6.502, 19.217], [-7.505, -1.472, 21.646], [-4.818, 0.186, 21.646], [-7.505, -4.787, 21.646], [-4.818, -3.13, 21.646], [-7.505, -8.102, 21.646], [-4.818, -6.445, 21.646], [-9.297, -1.472, 24.313], [-6.609, 0.186, 24.313], [-9.297, -4.787, 24.313], [-6.609, -3.13, 24.313], [-9.297, -8.102, 24.313], [-6.609, -6.445, 24.313]]}, "structure_relaxed_by_DFT": {"cell_angstrom": [[-5.374, 0.0, 0.0], [0.0, -9.945, 0.0], [0.0, 0.0, 29.813]], "elements": ["Al", "Al", "Al", "Al", "N", "N", "N", "N", "Al", "Al", "N", "N", "Al", "Al", "N", "N", "Al", "Al", "N", "N", "Al", "Al", "N", "N", "Al", "Al", "Al", "Al", "N", "N", "N", "N", "Al", "Al", "Al", "Al", "N", "N", "N", "N", "Al", "Al", "N", "N", "Al", "Al", "N", "N", "Ce", "Ce", "Ce", "Ce", "Ce", "Ce", "Ce", "Ce", "Ce", "Ce", "Ce", "Ce", "Ce", "Ce", "Ce", "Ce", "Ce", "Ce", "Ce", "Ce", "Ce", "Ce", "Ce", "Ce"], "positions_angstrom": [[-0.736, -5.057, 5.665], [-0.736, -0.084, 5.665], [-4.64, -2.571, 5.665], [-4.64, -7.544, 5.665], [-0.895, -1.849, 5.5], [-0.895, -6.821, 5.5], [-4.481, -4.335, 5.5], [-4.481, -9.308, 5.5], [-3.575, -4.956, 6.987], [-3.575, -9.928, 6.987], [-3.582, -1.881, 7.018], [-3.582, -6.853, 7.018], [-1.8, -2.469, 6.987], [-1.8, -7.442, 6.987], [-1.794, -4.367, 7.019], [-1.794, -9.339, 7.019], [-0.896, -4.969, 8.59], [-0.896, -9.942, 8.59], [-0.896, -1.894, 8.59], [-0.896, -6.867, 8.59], [-4.479, -2.483, 8.59], [-4.479, -7.456, 8.59], [-4.479, -4.38, 8.59], [-4.479, -9.353, 8.59], [-3.588, -4.958, 10.152], [-3.583, -9.945, 10.122], [-1.798, -2.486, 10.129], [-1.797, -7.445, 10.14], [-3.589, -1.898, 10.146], [-3.584, -6.852, 10.13], [-1.794, -4.379, 10.137], [-1.801, -9.343, 10.126], [-0.909, -4.957, 11.707], [-0.902, -9.936, 11.672], [-4.491, -2.479, 11.718], [-4.479, -7.438, 11.68], [-0.897, -1.877, 11.671], [-0.888, -6.848, 11.7], [-4.495, -4.371, 11.725], [-4.505, -9.326, 11.645], [-3.62, -4.977, 13.302], [-3.622, 0.05, 13.174], [-3.596, -1.831, 13.238], [-3.553, -6.876, 13.196], [-1.817, -2.435, 13.206], [-1.743, -7.451, 13.262], [-1.843, -4.328, 13.204], [-1.812, -9.346, 13.195], [-9.644, -1.862, 15.467], [-6.684, 0.052, 15.359], [-9.645, -4.743, 16.753], [-6.563, -4.532, 15.363], [-9.376, -7.425, 15.374], [-7.021, -7.039, 16.703], [-4.98, -1.615, 18.131], [-7.682, -0.058, 18.707], [-5.172, -4.98, 19.28], [-7.61, -2.975, 18.339], [-5.015, -8.59, 18.418], [-7.916, -6.549, 19.173], [-7.194, -1.698, 21.548], [-4.507, -0.04, 21.548], [-7.194, -5.013, 21.548], [-4.507, -3.355, 21.548], [-7.194, -8.328, 21.548], [-4.507, -6.67, 21.548], [-8.986, -1.698, 24.216], [-6.299, -0.04, 24.216], [-8.986, -5.013, 24.216], [-6.299, -3.355, 24.216], [-8.986, -8.328, 24.216], [-6.299, -6.67, 24.216]]}, "notes_on_the_results": {"warnings": ["The first layer's atoms have moved sideways against one another by 0.7 Å in rms, so that layer has turned or rearranged under the rest of the film, and the results are for that structure. In PET-MAD this placing takes 2.19 J/m² to part, against a median of 1.96 for all 16.", "Relaxed from where they part, the two sides would give 2.59 J/m². The work to part is less, since a side lies lower when it's relaxed as it was first made.", "By PET-MAD's energies of known phases, these two would react, by 0.28 eV an atom. This is their contact before any new phase has grown."]}, "run_times": ["search of a film's placings with PET-MAD (72 atoms): 48 s on 16 vCPUs (AMD EPYC).", "r²SCAN+rVV10 relaxation of a slab, 4 runs (24 to 72 atoms): 729 to 5,081 s each on 16 vCPUs (AMD EPYC, Intel Xeon).", "r²SCAN+rVV10 relaxation of a slab, 2 runs (48 atoms): 102 to 107 s each on 16 vCPUs (AMD EPYC, Intel Xeon).", "r²SCAN+rVV10 levels of a slab (72 atoms): 732 s on 16 vCPUs (Intel Xeon)."]}